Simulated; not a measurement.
{"formula": "PdZr2S4", "space_group": "Cm", "property": "band gap", "method": {"name": "HSE06, without phonons or spin–orbit coupling, but for the values that name the coupling", "program": "dft", "known_error": "In our tests on nine compounds of Pd, Pt or Ir without moments, none an oxide, fluoride or chloride, HSE06 missed the measured gap by 0.3 eV on average, either way."}, "notes": ["HSE06's band edges were sought on its k-mesh, at points where the ground state's bands lie at or near their edges, and where its own levels pointed to a narrower gap. So a place that symmetry doesn't fix is usually taken from those bands, and is only rough.", "Coordinates of k are in the reciprocal axes of the conventional cell."], "structure": {"cell": {"a": 13.867, "b": 3.749, "c": 6.446, "beta": 117.38}, "sites": [["Pd", "2a", 0, 0, 0], ["Zr", "2a", 0.1886, 0, 0.5173], ["Zr", "2a", 0.6691, 0, 0.0126], ["S", "2a", 0.0626, 0, 0.7158], ["S", "2a", 0.2952, 0, 0.2902], ["S", "2a", 0.5651, 0, 0.2605], ["S", "2a", 0.7988, 0, 0.8093]], "relaxed_in": "r²SCAN", "starting_structure": "a guess, made by putting other elements into another crystal's structure, and relaxing or resizing it with learned potentials"}, "values": {"band_gap_eV": 1.13, "gap_type": "indirect, but nearly direct", "valence_top_at": "near k = (0, 0.1, 0)", "conduction_bottom_at": "Γ", "least_direct_gap_eV": 1.16, "least_direct_gap_at": "Γ", "band_gap_with_spin_orbit_eV": 1.1}, "ground_state": {"method": "r²SCAN", "program": "dft", "energy_above_hull_meV_per_atom": 15, "band_gap_eV": 0.64, "magnetic_order": "none"}, "notes_on_the_results": {"notes": ["At their nearest, the two edges' k-points lie 0.16 Å⁻¹ apart.", "The gap with spin–orbit coupling is HSE06's, less the 0.03 eV that the coupling takes from the gap in r²SCAN on this structure."]}, "run_times": {"this_property": ["HSE06 single point with band energies (7 atoms, 135 k-points, bands at 6 k-points): 27 s on 16 vCPUs (AMD EPYC).", "HSE06 single point (7 atoms, 135 k-points): 16 s on 16 vCPUs (AMD EPYC).", "r²SCAN+SOC single point with band energies (7 atoms, 120 k-points, with a search for the band edges over many further k-points): 22 s on 16 vCPUs (AMD EPYC).", "Together these used 17 vCPU-minutes.", "Of these, the runs added for a study of the band edges with spin–orbit coupling (methods run: r²SCAN+SOC) used 5.9 vCPU-minutes.", "A calculation may also rest on runs that weren't added for it."]}}